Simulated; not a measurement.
{"formula": "K2NaBP2", "space_group": "C2/m", "property": "lattice thermal conductivity", "of": {"temperature_K": 600}, "method": {"name": "the phonons' Boltzmann equation with three-phonon, four-phonon and isotope scattering, and wave-like tunnelling between branches, on forces from r²SCAN+rVV10", "program": "The DFT code, phono3py 4.13 and FourPhonon 1.3, with our own scripts for the force constants", "known_error": "In our tests near 300 K, some in PBEsol, crystals that were too anharmonic for this method or had imaginary modes came out at 0.3 to 4 times the measured value."}, "notes": ["An element's sites are numbered in the order in which the structure lists them.", "Wavevectors q are in the reciprocal axes of the conventional cell.", "The remaining notes are on the crystal's structure and ground state.", "The gap in r²SCAN+rVV10 is typically 20 to 30% too narrow, by our tests."], "caution": "Some of these results are doubtful; see the notes after them.", "values": {"conductivity_W_per_m_K": null}, "structure": {"cell": {"a": 12.406, "b": 4.959, "c": 12.019, "beta": 120.44}, "sites": [["K", "4i", 0.3234, 0, 0.4086], ["K", "4i", 0.4844, 0, 0.8227], ["Na", "4i", 0.2022, 0, 0.8669], ["B", "2a", 0, 0, 0], ["B", "2c", 0, 0, 0.5], ["P", "4i", 0.0323, 0, 0.3722], ["P", "4i", 0.1654, 0, 0.0896]], "relaxed_in": "r²SCAN+rVV10", "starting_structure": "a measured one from the Crystallography Open Database"}, "ground_state": {"method": "r²SCAN+rVV10", "program": "dft", "energy_above_hull_meV_per_atom": 0, "magnetic_order": "none"}, "notes_on_the_results": {"notes": ["The conductivity isn't settled, since in displacements as large as thermal motion's at 600 K the cubic forces are 30.9% of the harmonic ones, and we trust force constants of the lattice at rest only up to 30%. The fitted force constants give no imaginary phonon.", "The calculation gives its phonons a mean width of 11.8% of their frequencies, which is too wide for the method, whose limit is 8%. That width may be the method's error, since the crystal has stiff bonds, with phonons up to 1175 cm⁻¹, and where such bonds swing, as in a molecular ion, this method can overstate four-phonon scattering. Without four-phonon scattering, whose calculated rates are unsure once they are so high, the mean width would be 4.9%. The solution itself came to 0.67 W/(m K), as a mean over directions. That and the figures below may be far off, and count as no values. In our tests, crystals that were too anharmonic mostly came out at 0.4 to 0.9 times their measured conductivities, but CuI at 4 times. The force constants were fitted to the forces in 118 randomly displaced supercells, with Born charges found by perturbation theory with r²SCAN.", "By direction, the solution came to 0.60 W/(m K) along a, 0.68 along b and 0.71 along c.", "The heat capacity is 1.49 MJ/(m³ K). In displacements as large as classical thermal motion's, the cubic forces are 31% of the harmonic ones. The strongest bonds set that figure, which says little of a loosely held atom. Over all the modes, most of which carry little heat, the phonons' widths are on average 11.8% of their frequencies, and would be 4.9% without four-phonon scattering. Four-phonon collisions make 31% of the scattering of those that carry the heat.", "Half of the heat is carried by phonons below 44 cm⁻¹, and nine tenths below 124, in a spectrum that reaches 1175 and whose widest gap runs from 503 to 1125. Half is carried by free paths of over 3.3 nm, in modes that hold 1.1% of the heat capacity. Half is carried by phonons that are faster than 2.1 km/s, and half by those that live longer than 1.5 ps. These medians follow whichever modes still carry the heat, so more scattering can raise them.", "By frequency, in steps of 20 cm⁻¹ from zero, the shares of the heat are 12, 35, 16, 12, 8, 6, 5 and 2%, with 4% above 160. By branch, counted from the lowest at each wavevector, the first 6 carry 17, 23, 23, 5, 5 and 3%, and the other 30 together 24%.", "These are the 8 modes with the largest shares of the heat on this mesh of 750 wavevectors, each with its number of equivalent wavevectors, its frequency, speed and lifetime, and their joint share: branch 3 at q = (0, 1/15, 0), ×2, 22 cm⁻¹, 4.9 km/s, 10 ps, 3.5%; branch 3 at q = (1/5, 0, −1/5), ×2, 30 cm⁻¹, 4.8 km/s, 7.5 ps, 3.5%; branch 3 at q = (0, 0, 1/5), ×2, 30 cm⁻¹, 4.7 km/s, 5.3 ps, 2.3%; branch 2 at q = (0, 1/15, 1/5), ×4, 23 cm⁻¹, 2.9 km/s, 8.3 ps, 2.2%; branch 2 at q = (1/5, 1/15, −1/5), ×4, 23 cm⁻¹, 2.9 km/s, 7.5 ps, 2.0%; branch 3 at q = (1/5, 0, 0), ×2, 27 cm⁻¹, 4.2 km/s, 5.0 ps, 1.8%; branch 3 at q = (1/5, 1/15, −1/5), ×4, 35 cm⁻¹, 4.4 km/s, 2.7 ps, 1.7%; branch 2 at q = (0, 0, 1/5), ×2, 18 cm⁻¹, 3.0 km/s, 9.0 ps, 1.6%. The modes nearest Γ also stand for the longer waves that the mesh misses, so their shares, and those of the lowest frequencies, depend on the mesh. The four-phonon rates are sampled at random, so the lifetime and share of a mode that is scattered mostly that way can be far off.", "It would be 27% higher without four-phonon scattering, the same with one isotope of each element, and the same by relaxation times, which treat every collision as resisting the flow. Tunnelling between modes gives 47% of it, or 0.31 W/(m K), which is left out of the shares of the heat above. Our own correction for the longest sound waves, which phono3py's mesh samples poorly, gives 7% of the conductivity. In grains of 100 nm, whose walls scatter every phonon, it is 0.63 W/(m K), or 94% as much. That includes 0.31 W/(m K) of tunnelling, which was calculated again with the walls' scattering added to the modes' widths. Of the heat in those grains, tunnelling aside, half is carried below 48 cm⁻¹ and nine tenths below 127, and the lowest three branches carry 59%. With tunnelling, the conductivity within such a grain is 0.58 W/(m K) along a, 0.64 along b and 0.67 along c. Tunnelling isn't calculated again for the mean values without four-phonon scattering and with one isotope of each element, but is held at 0.31 W/(m K).", "By the fitted force constants, the lowest optical mode at Γ is 63 cm⁻¹, with 87% of its kinetic energy on K (83% on K2) and 10% on Na; and the lowest mode of the waves that double the cell, at q = (0, 0, 1/2), is 39 cm⁻¹, moving the atoms mostly along b, with 54% of its kinetic energy on K (40% on K1 and 15% on K2) and 35% on P (27% on P1). Under 40 cm⁻¹ the fit can be off by tens of cm⁻¹, and can hide a weak instability. A mode can be low because its atoms are heavy, so these shares needn't show which atom is held most loosely.", "At 600 K its phonons are strongly damped. Heat then also shifts their frequencies, which is left out, and can change the value by a third or more. The widths and the four-phonon share may be too high, and the conductivity too low, since the crystal has stiff bonds, with phonons up to 1175 cm⁻¹, and where such bonds swing, as in a molecular ion, this method can overstate four-phonon scattering.", "A separate calculation of its harmonic spectrum, by frozen waves, found no imaginary mode at its own wavevectors."]}, "run_times": {"this_property": ["Drawing of randomly displaced supercells: 1 s on 4 vCPUs (AMD EPYC).", "r²SCAN+rVV10 single point, 122 runs: from 7 s (36 atoms, 2×2×2 k-mesh) to 26 s (60 atoms, 8 k-points) on 16 vCPUs (AMD EPYC), summing to 28 min.", "r²SCAN DFPT permittivity and Born charges with their ground state (12 atoms, 72 k-points, further k-points of its own for the field's response): 28 s on 16 vCPUs (AMD EPYC).", "phono3py and FourPhonon, phonon Boltzmann transport with three-phonon scattering and randomly sampled four-phonon processes, after a fit of force constants to given forces (12 atoms, 750 three-phonon q-points): 6.7 min on 16 vCPUs (AMD EPYC).", "Together these used 9.3 vCPU-hours."]}}